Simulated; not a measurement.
{"formula": "La4Ti9Si4O30", "space_group": "C2/m", "property": "magnetic moments under pressure", "method": {"name": "r²SCAN+U (U = 1.4 eV on Ti), from cells of slightly less and more volume with the shape and atoms relaxed, at 0 K", "program": "dft", "known_error": "In our tests of r²SCAN on three strongly magnetic metals, the net moment's fall with pressure was within 12% of the measured one in two of them, but three times too small in YFe₂, and in 29 crystals whose d ln m/d ln V was 1 or more, another meta-GGA found no magnetic order in half, and typically differed by a factor of two in the rest."}, "notes": ["The remaining notes are on the crystal's structure and ground state.", "r²SCAN+U can choose the wrong magnetic order, or give one to a crystal that really has none.", "A U can give moments to a compound with one d electron that really has none, as it does the metal SrVO₃, and VO₂, whose ions really pair."], "caution": "Some of these results are doubtful; see the notes after them.", "values": {"log_moment_slope_with_log_volume": 0.31, "hydrostatic_bulk_modulus_GPa": 147}, "structure": {"cell": {"a": 13.599, "b": 5.757, "c": 15.194, "beta": 111.03}, "sites": [["La", "4i", 0.1081, 0, 0.815], ["La", "4i", 0.3888, 0, 0.8102], ["Ti", "2a", 0, 0, 0], ["Ti", "4i", 0.0953, 0, 0.3811], ["Ti", "4i", 0.4383, 0, 0.616], ["Ti", "8j", 0.1682, 0.2347, 0.6101], ["Si", "4i", 0.2407, 0, 0.1789], ["Si", "4i", 0.3689, 0, 0.0354], ["O", "4i", 0.0768, 0, 0.6339], ["O", "4i", 0.1158, 0, 0.1221], ["O", "4i", 0.2303, 0, 0.3804], ["O", "4i", 0.2798, 0, 0.6341], ["O", "4i", 0.2966, 0, 0.9265], ["O", "4i", 0.3039, 0, 0.1068], ["O", "4i", 0.4271, 0, 0.3851], ["O", "8j", 0.0382, 0.2511, 0.285], ["O", "8j", 0.0562, 0.2689, 0.9323], ["O", "8j", 0.1159, 0.2462, 0.4745], ["O", "8j", 0.2267, 0.2622, 0.76]], "relaxed_in": "r²SCAN+U (U = 1.4 eV on Ti)", "starting_structure": "a calculated one from the Materials Project"}, "ground_state": {"method": "r²SCAN+U", "program": "dft", "energy_above_hull_meV_per_atom": 0, "magnetic_order": "ferromagnetic", "kind_of_order_is_decided_in_this_method": false}, "notes_on_the_results": {"notes": ["With 2% less and more volume (steps of 0.02 in ln V), and the shape and atoms relaxed, in the same magnetic order, the pressure changes by +3.17 and −2.70 GPa, which is a bulk modulus of 147 GPa. Each 1% of volume changes a by 0.60%, b by 0.20% and c by 0.24%, and the angles too.", "The integral of the spin density's size, which is 0.10 μB per atom, changes by −0.64% when squeezed and by +0.61% when stretched, so d ln m/d ln V is 0.31. The net moment doesn't change.", "Its elastic constants didn't settle whether the structure is mechanically stable, and these results are for it with its symmetry kept.", "The remaining notes are on the crystal's structure and ground state.", "The magnetic order is undecided, since the lowest states are too close to rank with confidence.", "The ground state's Fermi level lies about 1.3 eV above a gap of about 1.8 eV, with 4 electrons between them for every 47 atoms.", "The crystal comes out as a metal with its U, which suits insulators: a U favours moments, and an order of charges or orbitals that would open a gap can be missed."]}, "run_times": {"this_property": ["r²SCAN+U relaxation in a fixed cell, 9 runs (47 atoms, 180 k-points, spin-polarised): from 3.0 min (3 steps) to 12 min (7 steps) on 16 vCPUs (AMD EPYC), summing to 68 min."]}}